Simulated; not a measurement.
{"formula": "Ba2LaSbO6", "space_group": "R-3", "property": "point defect", "of": {"defect": "Gd on La's site"}, "method": {"name": "r²SCAN supercell at one k-point, searched from several starting structures in PBEsol, corrected for its size, and set against HSE06's band edges, with the 4f electrons of Gd held in the core, as many as Gd³⁺ has, but put in the valence for a final correction to the energy", "program": "VASP 6.6.1, with our DFT code for the band edges and the permittivity, and pydefect 0.10.1 for the correction", "known_error": "This sort of defect wasn't checked systematically, but donors' levels deeper than 0.1 eV were 0.4 eV from measured ones on average, and anion vacancies' 0.6 eV; any level at which the 4f shell of Gd gains or loses an electron is missing, and so is any charge that needs one; formation energies were 0.5 eV off for Schottky and Frenkel pairs, nearly all in halides, and a like calculation of neutral oxygen vacancies was 0.8 eV off. The correction for Gd's 4f electrons hasn't been checked against measurement."}, "notes": ["Charges from +2 to −2 were calculated, in a supercell of 60 atoms whose images lie 10.5 Å apart. There, at one mean-value k-point, away from Γ, VASP relaxed 14 defect structures with PBEsol, and then, with r²SCAN, the best at each charge that the defect held. A relaxation stops, often at its first step in the second functional, once it is predicted to gain under 4 meV more in the first or 8 meV in the second, and that gain is counted. One that runs out of steps may have up to 50 meV left. The size correction (after Kumagai and Oba) uses a static permittivity of 20 to 27 by axis.", "O₂ is taken as no richer than at 1000 K and 1 bar, and all else is at 0 K.", "An electron that might trap itself beside it wasn't sought. This Gd has no valence electron left to give once the defect's charge is 0, so at +2 the further holes are on the host's atoms. Only the nearest neighbours are listed, so longer bonds may be left out. HSE06 often makes so wide a gap too narrow, by a few tenths of an eV or, in the widest, by over 2 eV, so levels may lie further from one edge or both than is given, and one just inside the true gap may be missed. The edges' error also passes into the formation energies of charged states, and of those with a shallow or localised carrier.", "The remaining notes are on the crystal's structure and ground state.", "The gap in r²SCAN is typically 20 to 30% too narrow, by our tests."], "caution": "Some of these results are doubtful; see the notes after them.", "values": {"host_band_gap_eV": 5.85, "stable_charges": [0], "further_charges_may_be_stable": true, "transition_levels": [], "formation_energy_with_fermi_level_at_valence_band_top_eV": {"0": 0.16}, "formation_energy_with_fermi_level_in_mid_gap_eV": 0.16, "growth_for_these_energies": {"favours_the_defect": "most", "chemical_potentials_from_elements_at_0_K_eV": {"Gd": -7.98, "La": -7.57}, "in_equilibrium_with": ["solid Ba₂GdSbO₆ from the Materials Project"]}}, "structure": {"cell": {"a": 6.14, "c": 14.852}, "sites": [["Ba", "6c", 0, 0, 0.2517], ["La", "3a", 0, 0, 0], ["Sb", "3b", 0, 0, 0.5], ["O", "18f", 0.031, 0.4669, 0.2441]], "relaxed_in": "r²SCAN", "starting_structure": "a calculated one from the Materials Project"}, "ground_state": {"method": "r²SCAN", "program": "our DFT code", "energy_above_hull_meV_per_atom": 0, "magnetic_order": "none"}, "notes_on_the_results": {"notes": ["Aligned by the mean electrostatic potential, HSE06's valence-band top lies 0.77 eV below r²SCAN's, and its conduction-band bottom 0.24 eV above r²SCAN's, whose gap is 4.85 eV with the supercell's settings. These values leave out spin–orbit coupling, which hardly changes the ground state's gap. Unless it is said below, a deep level stays put while those edges move, so its depth changes by that edge's shift.", "The charges' crossing (+2/0) lies 0.42 eV above the valence-band top.", "At a charge of 0, it has 6 O at 2.29 Å, where La had 6 O at 2.37 Å. At a charge of +2, it has 6 O at 2.20 to 2.53 Å, where La had 6 O at 2.37 Å, and 2 O atoms have moved 0.7 to 0.8 Å off their sites, and two O have formed a bond of 1.54 Å. At a charge of −2, it has 6 O at 2.12 to 2.31 Å, where La had 6 O at 2.37 Å. At a charge of +1 the defect has the localised hole. It is shared by two O, which close from 2.84 to 2.45 Å and hold 50% and 35% of its orbital.", "The following capture's numbers are only for information, and aren't settled, since the energy of one of its two charges isn't. At a charge of +1 the defect can capture an electron from the conduction-band bottom, which frees 5.21 eV. The atoms then move, by 3.5 amu^½ Å in mass-weighted distance, and give 1.22 eV to phonons, so the emission peaks at 3.99 eV. Of that relaxation, 0.36 eV is the correction for the cell's size, mostly for the ions' polarisation beyond it. The motion and its forces are only those within the cell. By the forces that set off that motion, the phonons' mean energy is 50 meV, and so the Huang–Rhys factor is 24. That makes the band 0.58 eV wide at half its height in the cold, and 0.67 eV at 300 K. The two states' parabolas cross 3.3 eV up, which is the classical barrier to capture without light. Any error in HSE06's gap passes into these energies.", "The 4f electrons of Gd are held in the core, so any band edge, level or trapping that they would bring is left out. But the competing phases have those electrons in the valence. So VASP repeated the finished supercell that way at a charge of 0, with the atoms held and seven more unpaired electrons, and likewise the ferromagnetic metal. That moved the formation energy by +0.33 eV at 0, which the energies here include. The change at 0 is taken to hold at charges of +2, +1, −1 and −2 too, where Gd's own state is much the same. Much of the conduction-band bottom lies on La, whose 4f levels r²SCAN misplaces, so the defect's levels are less sure than usual.", "At a charge of −2, but for the move of the conduction-band bottom to HSE06's, electrons are bound hardly more deeply than in the perfect crystal, if at all, and may lie on the host. So that charge isn't counted. A hole traps itself beside it by 0.65 eV, and in the perfect crystal by 0.60 eV, so the defect hardly binds it, and the energy and levels at a charge of +1 aren't counted. Whether a charge more positive than 0 is stable isn't known, since that turns on an energy that this method can't give. Whether a charge more negative than 0 is stable isn't known, since that turns on an energy that this method can't give.", "These numbers aren't settled, and are only for information. With the Fermi level at the valence-band top, the formation energy came out at −0.67 eV at a charge of +2, −0.48 eV at +1, 5.46 eV at −1 and 9.59 eV at −2. A localised carrier's energy is from an orbital of the distorted cell without it, and moves with its band edge from r²SCAN to HSE06. Counted from the valence-band top, the runs put the level (+2/+1) at 0.18 eV, the level (+1/0) at 0.65 eV and the level (0/−2) at 4.71 eV."]}, "run_times": {"this_property": ["Our DFT code, r²SCAN single point (10 atoms, 4×4×4 k-mesh): 7 s on 4 vCPUs (AMD EPYC).", "Our DFT code, HSE06 single point with band energies (10 atoms, 3×3×3 k-mesh, bands at 1 k-point): 16 s on 16 vCPUs (AMD EPYC).", "Our DFT code, r²SCAN single point with band energies (10 atoms, 5×5×5 k-mesh, bands at 4 k-points): 10 s on 4 vCPUs (AMD EPYC).", "Our DFT code, r²SCAN DFPT Γ-point phonons, permittivity and Born charges with their ground state (10 atoms, 4×4×4 k-mesh, further k-points of its own for the field's response): 22 s on 16 vCPUs (AMD EPYC).", "pydefect, finite-size charge corrections, 17 runs: 2 to 3 s each on 4 vCPUs (AMD EPYC), summing to 39 s.", "Its runs, timed or not, include those on the perfect crystal, and any on an element, but not those behind its hull of competing phases."]}}